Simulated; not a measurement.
{"formula": "HfZrFeRu", "space_group": "F-43m", "property": "magnetic ordering temperature, exchange couplings and magnons", "method": {"name": "r²SCAN linear response, with a classical Monte Carlo", "program": "The DFT code and UppASD 6.0.2"}, "notes": ["The spins are turned slightly, with all the electrons free to relax, and the energy is mapped on E = −Σ J e·e over pairs of unit vectors, so a positive J favours parallel spins.", "The model leaves out anisotropy, which can hold a collinear order against a small gain.", "The Curie–Weiss temperature is much rougher than an ordering temperature, and can have the wrong sign where couplings compete.", "A coupling's neighbours are the number of such pairs that an atom of its first site has, on average.", "The values leave out spin–orbit coupling.", "The remaining notes are on the crystal's structure and ground state.", "r²SCAN puts the magnetic metals Cr, Fe and Co too low in energy beside many of their compounds, so one that has been made can seem unstable, most of all where that element is among its competing phases.", "r²SCAN can give a metal moments that are too large, or that the real one lacks, and can choose the wrong order."], "caution": "Some of these results are doubtful; see the notes after them.", "structure": {"cell": {"a": 6.418}, "sites": [["Hf", "4a", 0, 0, 0], ["Zr", "4b", 0.5, 0.5, 0.5], ["Fe", "4c", 0.25, 0.25, 0.25], ["Ru", "4d", 0.75, 0.75, 0.75]], "relaxed_in": "r²SCAN", "starting_structure": "a calculated one from the Alexandria database"}, "values": {"neel_temperature_K": null, "mean_field_temperature_K": null, "curie_weiss_temperature_K": 20, "model_keeps_the_order": false, "magnon_bandwidth_meV": null, "mean_spins_by_hirshfeld_partitioning_μB": {"Fe": 1.22}, "chief_couplings": [{"pair": "Fe–Fe", "distance_Å": 4.54, "neighbours": 12, "spins": "67% opposed", "J_meV": -3.8}, {"pair": "Fe–Fe", "distance_Å": 6.42, "neighbours": 6, "spins": "parallel", "J_meV": 10.8}, {"pair": "Fe–Fe", "distance_Å": 7.86, "neighbours": 8, "spins": "parallel", "J_meV": -1.1}, {"pair": "Fe–Fe", "distance_Å": 7.86, "neighbours": 16, "spins": "opposed", "J_meV": -0.4}, {"pair": "Fe–Fe", "distance_Å": 9.08, "neighbours": 8, "spins": "parallel", "J_meV": 0.9}, {"pair": "Fe–Fe", "distance_Å": 9.08, "neighbours": 4, "spins": "parallel", "J_meV": -0.4}, {"pair": "Fe–Fe", "distance_Å": 10.15, "neighbours": 8, "spins": "opposed", "J_meV": 0.19}, {"pair": "Fe–Fe", "distance_Å": 10.15, "neighbours": 8, "spins": "parallel", "J_meV": -0.15}, {"pair": "Fe–Fe", "distance_Å": 10.15, "neighbours": 8, "spins": "opposed", "J_meV": 0.03}, {"pair": "Fe–Fe", "distance_Å": 12.84, "neighbours": 2, "spins": "parallel", "J_meV": -1.1}, {"pair": "Fe–Fe", "distance_Å": 12.84, "neighbours": 4, "spins": "parallel", "J_meV": 0.6}]}, "ground_state": {"method": "r²SCAN", "program": "dft", "energy_above_hull_meV_per_atom": 93, "magnetic_order": "antiferromagnetic"}, "notes_on_the_results": {"notes": ["In this calculation it is a metal. The spins of Fe are given the atoms' own moments, by Hirshfeld's partitioning, since the DFT code's figure for the moment that turns with each is much smaller, or of the other sign. The magnons depend on that choice, and are rough.", "All of one atom's couplings add up to: Fe +73.2 meV. In such a sum each counts as positive where it favours this order. The model fades them out between 12 and 24 Å, and each sum is of the faded ones, though the chief couplings are given whole. Pairs that the crystal's symmetry relates have different couplings in this order, which no Heisenberg model on a rigid lattice would give. One cause may be that the order strains the cell, so that the pairs' lengths differ from those listed by up to 0.04 Å. The couplings are therefore averaged, and then add up to: Fe +96.3 meV. In the model, parallel spins lie 46 meV per spin above this order, with the structure held.", "In the model this order is stable against every small turn, so no spiral, canting or other order lies lower. That is for the averaged couplings. With those that were calculated, a small turn lowers this order's energy markedly, so a canted state or another order may lie lower.", "In a classical Monte Carlo (UppASD) it orders at 299 K, against 372 K in mean field.", "Magnons, by UppASD's linear spin-wave theory without anisotropy: their band is 255 meV wide, and long waves travel at 72 km/s. But the long waves depend too much on distant couplings for that to be given as a value. The higher magnons would be broadened by the electrons' spin flips.", "Since the couplings that were calculated leave this order far from stable, neither its ordering temperatures nor its magnons count as values.", "The response is on a k-mesh of 864 points, with a smearing of 0.1 eV.", "A metal's distant couplings converge slowly. In our test on 142 metals of up to 16 atoms, by the force theorem, a k-mesh 1.5 times as fine, with the couplings faded out by 36 Å, changed the mean-field temperature by a median 1%. It changed those stiffnesses and magnon speeds that we would give as values by a median 3%, and one in ten by over 14%, and it reversed the order's stability against small turns in 9 of the metals.", "The remaining notes are on the crystal's structure and ground state.", "In its magnetic order, a distortion strains the crystal by up to 0.3%, which is averaged out in the structure that is given."]}, "run_times": {"this_property": ["r²SCAN single point (8 atoms, 108 k-points, spin-polarised, light settings): 13 s on 4 vCPUs (AMD EPYC).", "r²SCAN single point with exchange couplings (8 atoms, 864 k-points, spin-polarised): 5.6 min on 16 vCPUs (Intel Xeon).", "UppASD, classical Heisenberg Monte Carlo temperature scan with the model's ground state and spin waves (2 spins and 902 couplings per cell, supercells of some thousands of spins): 6.1 min on 2 vCPUs (AMD EPYC).", "Together these used 1.7 vCPU-hours."]}}